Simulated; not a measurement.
{"material": "amorphous Ti₀.₉Ta₀.₁O₂.₀₅ on GaN", "family": "amorphous insulators on GaN and silicon carbide", "design": {"channel": "GaN", "host": "Ti", "guest": "Ta", "share": 0.1, "nitrogen": 0}, "what": "one periodic stack of amorphous Ti₀.₉Ta₀.₁O₂.₀₅ and GaN(0001), with two interfaces", "formula": "Ga120Ta4Ti32H18N120O83", "method": "Quenched from the melt with the learned potential PET-MAD, and partly relaxed in r²SCAN with the channel's inner planes held. The barriers use this stack's line-up, HSE06 edges for the channel, and dielectric-dependent PBE0 edges for the vibrating glass. The channel is two mirrored halves, whose backs are capped with hydrogen and face each other across a gap.", "check_against_measurements": {"summary": "Barriers for holes were compared with 18 photoemission values from three groups, mostly of simple oxides on GaN. A change of insulator within one group's values was 0.63 eV off, against 1.03 eV for predicting no change, but among the metal oxides alone it was hardly better than predicting no change. Barriers for electrons failed the same check (1.6 eV off, no better than no change), and oxynitrides, the interface's own dipole and the other properties are unchecked.", "properties": {"barrier for holes": {"bar": "missed, with an error in a change of 0.63 eV, where 0.5 was allowed and predicting no change gives 1.03", "least_change_taken_as_resolved": "0.65 eV"}}, "failed": {"barrier for electrons": "an error in a change of 1.63 eV, against a bar of 0.50 and 1.60 for predicting no change"}}, "known_limit": "Against 12 measured cases on GaN and SiC, ten of this method's conduction edges were within about 0.8 eV, as often high as low. MgO's was about 3 eV too low, and that of an oxide of Al and Ti 1.5 eV too high. So a change in the barrier for electrons between insulators was no better than predicting none.", "caveats": ["By our own rule, a cell is partly crystallised if its cations' strongest Bragg peak is over half a perfect crystal's. Glassy ones have 0.15 to 0.4 of it, and some lie between.", "The hybrid's gaps of these glasses can miss those of real films by about 2 eV either way. Silica's is 9.9 eV against a measured 8.9 (Afanas'ev and Stesmans, 2000), and MgO's barriers on GaN are 2.3 eV for holes and 0.1 for electrons, against a measured 1.2 and 2.8 (Supardan and colleagues, 2019)."], "against_photoemission": "This very pair wasn't compared. In the check's TiO₂ on GaN, the insulator's conduction edge over the channel's valence edge is 0.53 eV above one group's measured value, and the barrier for holes is 0.34 eV above one group's measured value. This design may miss by another amount.", "quench_ps": 14.4, "partly_crystallised": false, "strongest_bragg_peak_of_the_cations": 0.291, "barriers_ev": {"electrons": 0.436, "holes": 1.066}, "r2scan_gap_at_one_k_point_ev": 2.286, "largest_force_left_ev_angstrom": 0.075, "structure_from_learned_potential": {"lattice_angstrom": [[9.567, 5.524, 0.0], [-9.567, 5.524, 0.0], [0.0, 0.0, 45.184]], "sites_fractional": [["Ga", 0.9972, 0.4979, 0.6221], ["Ga", 0.1598, 0.8368, 0.6194], ["Ga", 0.989, 0.9957, 0.6208], ["Ga", 0.1606, 0.3326, 0.6213], ["Ga", 0.3255, 0.6748, 0.6209], ["Ga", 0.3289, 0.1725, 0.622], ["Ga", 0.4936, 0.5067, 0.6206], ["Ga", 0.6594, 0.8345, 0.621], ["Ga", 0.4928, 0.004, 0.622], ["Ga", 0.6633, 0.3352, 0.6192], ["Ga", 0.8309, 0.6666, 0.6181], ["Ga", 0.8282, 0.1629, 0.6211], ["N", 0.1577, 0.6681, 0.6066], ["N", 0.3286, 0.0058, 0.6069], ["N", 0.1596, 0.1645, 0.6076], ["N", 0.3245, 0.5044, 0.6069], ["N", 0.4944, 0.8392, 0.6066], ["N", 0.4956, 0.3391, 0.6069], ["N", 0.6627, 0.6682, 0.6069], ["N", 0.8254, 0.9965, 0.6059], ["N", 0.6622, 0.1656, 0.6073], ["N", 0.8322, 0.4985, 0.6066], ["N", 0.9956, 0.8356, 0.605], ["N", 0.9943, 0.3303, 0.6069], ["Ga", 0.1654, 0.6665, 0.5635], ["Ga", 0.3333, 0.0012, 0.5637], ["Ga", 0.1658, 0.1661, 0.564], ["Ga", 0.3318, 0.5005, 0.5637], ["Ga", 0.4994, 0.8345, 0.5637], ["Ga", 0.499, 0.334, 0.5636], ["Ga", 0.6658, 0.667, 0.5635], ["Ga", 0.8324, 0.9993, 0.5633], ["Ga", 0.6661, 0.1656, 0.5638], ["Ga", 0.834, 0.4995, 0.5633], ["Ga", 0.0001, 0.8343, 0.5627], ["Ga", 0.9993, 0.3328, 0.5638], ["N", 0.0, 0.5, 0.5493], ["N", 0.1667, 0.8333, 0.5493], ["N", 0.0, 0.0, 0.5493], ["N", 0.1667, 0.3333, 0.5493], ["N", 0.3333, 0.6667, 0.5493], ["N", 0.3333, 0.1667, 0.5493], ["N", 0.5, 0.5, 0.5493], ["N", 0.6667, 0.8333, 0.5493], ["N", 0.5, 0.0, 0.5493], ["N", 0.6667, 0.3333, 0.5493], ["N", 0.8333, 0.6667, 0.5493], ["N", 0.8333, 0.1667, 0.5493], ["Ga", 0.0, 0.5, 0.506], ["Ga", 0.1667, 0.8333, 0.506], ["Ga", 0.0, 0.0, 0.506], ["Ga", 0.1667, 0.3333, 0.506], ["Ga", 0.3333, 0.6667, 0.506], ["Ga", 0.3333, 0.1667, 0.506], ["Ga", 0.5, 0.5, 0.506], ["Ga", 0.6667, 0.8333, 0.506], ["Ga", 0.5, 0.0, 0.506], ["Ga", 0.6667, 0.3333, 0.506], ["Ga", 0.8333, 0.6667, 0.506], ["Ga", 0.8333, 0.1667, 0.506], ["N", 0.1667, 0.6667, 0.4918], ["N", 0.3333, 1.0, 0.4918], ["N", 0.1667, 0.1667, 0.4918], ["N", 0.3333, 0.5, 0.4918], ["N", 0.5, 0.8333, 0.4918], ["N", 0.5, 0.3333, 0.4918], ["N", 0.6667, 0.6667, 0.4918], ["N", 0.8333, 1.0, 0.4918], ["N", 0.6667, 0.1667, 0.4918], ["N", 0.8333, 0.5, 0.4918], ["N", 0.0, 0.8333, 0.4918], ["N", 1.0, 0.3333, 0.4918], ["Ga", 0.1667, 0.6667, 0.4485], ["Ga", 0.3333, 1.0, 0.4485], ["Ga", 0.1667, 0.1667, 0.4485], ["Ga", 0.3333, 0.5, 0.4485], ["Ga", 0.5, 0.8333, 0.4485], ["Ga", 0.5, 0.3333, 0.4485], ["Ga", 0.6667, 0.6667, 0.4485], ["Ga", 0.8333, 1.0, 0.4485], ["Ga", 0.6667, 0.1667, 0.4485], ["Ga", 0.8333, 0.5, 0.4485], ["Ga", 0.0, 0.8333, 0.4485], ["Ga", 1.0, 0.3333, 0.4485], ["N", 0.0, 0.5, 0.4344], ["N", 0.1667, 0.8333, 0.4344], ["N", 0.0, 0.0, 0.4344], ["N", 0.1667, 0.3333, 0.4344], ["N", 0.3333, 0.6667, 0.4344], ["N", 0.3333, 0.1667, 0.4344], ["N", 0.5, 0.5, 0.4344], ["N", 0.6667, 0.8333, 0.4344], ["N", 0.5, 0.0, 0.4344], ["N", 0.6667, 0.3333, 0.4344], ["N", 0.8333, 0.6667, 0.4344], ["N", 0.8333, 0.1667, 0.4344], ["Ga", 0.0, 0.5, 0.391], ["Ga", 0.1667, 0.8333, 0.391], ["Ga", 0.0, 0.0, 0.391], ["Ga", 0.1667, 0.3333, 0.391], ["Ga", 0.3333, 0.6667, 0.391], ["Ga", 0.3333, 0.1667, 0.391], ["Ga", 0.5, 0.5, 0.391], ["Ga", 0.6667, 0.8333, 0.391], ["Ga", 0.5, 0.0, 0.391], ["Ga", 0.6667, 0.3333, 0.391], ["Ga", 0.8333, 0.6667, 0.391], ["Ga", 0.8333, 0.1667, 0.391], ["N", 0.1667, 0.6667, 0.3769], ["N", 0.3333, 1.0, 0.3769], ["N", 0.1667, 0.1667, 0.3769], ["N", 0.3333, 0.5, 0.3769], ["N", 0.5, 0.8333, 0.3769], ["N", 0.5, 0.3333, 0.3769], ["N", 0.6667, 0.6667, 0.3769], ["N", 0.8333, 1.0, 0.3769], ["N", 0.6667, 0.1667, 0.3769], ["N", 0.8333, 0.5, 0.3769], ["N", 0.0, 0.8333, 0.3769], ["N", 1.0, 0.3333, 0.3769], ["H", 0.3333, 1.0, 0.3543], ["H", 0.1667, 0.1667, 0.3543], ["H", 0.3333, 0.5, 0.3543], ["H", 0.5, 0.8333, 0.3543], ["H", 0.6667, 0.6667, 0.3543], ["H", 0.6667, 0.1667, 0.3543], ["H", 0.8333, 0.5, 0.3543], ["H", 0.0, 0.8333, 0.3543], ["H", 1.0, 0.3333, 0.3543], ["Ga", 0.9988, 0.5058, 0.9994], ["Ga", 0.1669, 0.8335, 0.9998], ["Ga", 0.0033, 0.9989, 0.0015], ["Ga", 0.1681, 0.3306, 0.9987], ["Ga", 0.3265, 0.6611, 0.0018], ["Ga", 0.3345, 0.1672, 0.0006], ["Ga", 0.5008, 0.4965, 0.0015], ["Ga", 0.6595, 0.8272, 0.9995], ["Ga", 0.5065, 0.9995, 0.9993], ["Ga", 0.6697, 0.3279, 0.0005], ["Ga", 0.8266, 0.6625, 0.0009], ["Ga", 0.8352, 0.1632, 0.0006], ["N", 0.1634, 0.6677, 0.0156], ["N", 0.3374, 0.0004, 0.0129], ["N", 0.1682, 0.1671, 0.0154], ["N", 0.3322, 0.4959, 0.0141], ["N", 0.4948, 0.8284, 0.0144], ["N", 0.5045, 0.3314, 0.0145], ["N", 0.6633, 0.6653, 0.0151], ["N", 0.8309, 0.9936, 0.0135], ["N", 0.6699, 0.1632, 0.0154], ["N", 0.8304, 0.4983, 0.0147], ["N", 0.9972, 0.8286, 0.014], ["N", 0.0025, 0.3369, 0.0124], ["Ga", 0.1658, 0.6668, 0.0579], ["Ga", 0.3343, 0.0, 0.0568], ["Ga", 0.1673, 0.1674, 0.0579], ["Ga", 0.3329, 0.499, 0.0574], ["Ga", 0.4995, 0.833, 0.0574], ["Ga", 0.5011, 0.3331, 0.0575], ["Ga", 0.6664, 0.6668, 0.0578], ["Ga", 0.8326, 0.9988, 0.0572], ["Ga", 0.667, 0.1662, 0.0578], ["Ga", 0.8331, 0.4997, 0.0575], ["Ga", 0.9998, 0.8323, 0.0574], ["Ga", 0.0009, 0.3345, 0.0566], ["N", 0.0, 0.5, 0.0716], ["N", 0.1667, 0.8333, 0.0716], ["N", 0.0, 0.0, 0.0716], ["N", 0.1667, 0.3333, 0.0716], ["N", 0.3333, 0.6667, 0.0716], ["N", 0.3333, 0.1667, 0.0716], ["N", 0.5, 0.5, 0.0716], ["N", 0.6667, 0.8333, 0.0716], ["N", 0.5, 0.0, 0.0716], ["N", 0.6667, 0.3333, 0.0716], ["N", 0.8333, 0.6667, 0.0716], ["N", 0.8333, 0.1667, 0.0716], ["Ga", 0.0, 0.5, 0.115], ["Ga", 0.1667, 0.8333, 0.115], ["Ga", 0.0, 0.0, 0.115], ["Ga", 0.1667, 0.3333, 0.115], ["Ga", 0.3333, 0.6667, 0.115], ["Ga", 0.3333, 0.1667, 0.115], ["Ga", 0.5, 0.5, 0.115], ["Ga", 0.6667, 0.8333, 0.115], ["Ga", 0.5, 0.0, 0.115], ["Ga", 0.6667, 0.3333, 0.115], ["Ga", 0.8333, 0.6667, 0.115], ["Ga", 0.8333, 0.1667, 0.115], ["N", 0.1667, 0.6667, 0.1291], ["N", 0.3333, 1.0, 0.1291], ["N", 0.1667, 0.1667, 0.1291], ["N", 0.3333, 0.5, 0.1291], ["N", 0.5, 0.8333, 0.1291], ["N", 0.5, 0.3333, 0.1291], ["N", 0.6667, 0.6667, 0.1291], ["N", 0.8333, 1.0, 0.1291], ["N", 0.6667, 0.1667, 0.1291], ["N", 0.8333, 0.5, 0.1291], ["N", 0.0, 0.8333, 0.1291], ["N", 1.0, 0.3333, 0.1291], ["Ga", 0.1667, 0.6667, 0.1724], ["Ga", 0.3333, 1.0, 0.1724], ["Ga", 0.1667, 0.1667, 0.1724], ["Ga", 0.3333, 0.5, 0.1724], ["Ga", 0.5, 0.8333, 0.1724], ["Ga", 0.5, 0.3333, 0.1724], ["Ga", 0.6667, 0.6667, 0.1724], ["Ga", 0.8333, 1.0, 0.1724], ["Ga", 0.6667, 0.1667, 0.1724], ["Ga", 0.8333, 0.5, 0.1724], ["Ga", 0.0, 0.8333, 0.1724], ["Ga", 1.0, 0.3333, 0.1724], ["N", 0.0, 0.5, 0.1866], ["N", 0.1667, 0.8333, 0.1866], ["N", 0.0, 0.0, 0.1866], ["N", 0.1667, 0.3333, 0.1866], ["N", 0.3333, 0.6667, 0.1866], ["N", 0.3333, 0.1667, 0.1866], ["N", 0.5, 0.5, 0.1866], ["N", 0.6667, 0.8333, 0.1866], ["N", 0.5, 0.0, 0.1866], ["N", 0.6667, 0.3333, 0.1866], ["N", 0.8333, 0.6667, 0.1866], ["N", 0.8333, 0.1667, 0.1866], ["Ga", 0.0, 0.5, 0.2299], ["Ga", 0.1667, 0.8333, 0.2299], ["Ga", 0.0, 0.0, 0.2299], ["Ga", 0.1667, 0.3333, 0.2299], ["Ga", 0.3333, 0.6667, 0.2299], ["Ga", 0.3333, 0.1667, 0.2299], ["Ga", 0.5, 0.5, 0.2299], ["Ga", 0.6667, 0.8333, 0.2299], ["Ga", 0.5, 0.0, 0.2299], ["Ga", 0.6667, 0.3333, 0.2299], ["Ga", 0.8333, 0.6667, 0.2299], ["Ga", 0.8333, 0.1667, 0.2299], ["N", 0.1667, 0.6667, 0.2441], ["N", 0.3333, 1.0, 0.2441], ["N", 0.1667, 0.1667, 0.2441], ["N", 0.3333, 0.5, 0.2441], ["N", 0.5, 0.8333, 0.2441], ["N", 0.5, 0.3333, 0.2441], ["N", 0.6667, 0.6667, 0.2441], ["N", 0.8333, 1.0, 0.2441], ["N", 0.6667, 0.1667, 0.2441], ["N", 0.8333, 0.5, 0.2441], ["N", 0.0, 0.8333, 0.2441], ["N", 1.0, 0.3333, 0.2441], ["H", 0.3333, 1.0, 0.2667], ["H", 0.1667, 0.1667, 0.2667], ["H", 0.3333, 0.5, 0.2667], ["H", 0.5, 0.8333, 0.2667], ["H", 0.6667, 0.6667, 0.2667], ["H", 0.6667, 0.1667, 0.2667], ["H", 0.8333, 0.5, 0.2667], ["H", 0.0, 0.8333, 0.2667], ["H", 1.0, 0.3333, 0.2667], ["O", 0.262, 0.2827, 0.7232], ["O", 0.2837, 0.5141, 0.6993], ["O", 0.1131, 0.5674, 0.9065], ["O", 0.6253, 0.5879, 0.8531], ["O", 0.4386, 0.8368, 0.708], ["O", 0.468, 0.0632, 0.8695], ["O", 0.0045, 0.59, 0.775], ["O", 0.5762, 0.0073, 0.9614], ["O", 0.9902, 0.7262, 0.9171], ["Ti", 0.5519, 0.6623, 0.7823], ["Ti", 0.7948, 0.6381, 0.8655], ["O", 0.1672, 0.3153, 0.6624], ["O", 0.2442, 0.1357, 0.8516], ["O", 0.2638, 0.6265, 0.9632], ["O", 0.2148, 0.9913, 0.9073], ["Ta", 0.3514, 0.3315, 0.9347], ["O", 0.833, 0.6799, 0.7122], ["Ti", 0.0055, 0.426, 0.764], ["Ti", 0.0888, 0.4262, 0.6926], ["O", 0.3288, 0.7243, 0.6606], ["O", 0.1554, 0.8589, 0.6605], ["O", 0.5335, 0.2436, 0.7754], ["Ta", 0.9771, 0.4199, 0.8841], ["Ti", 0.4845, 0.0661, 0.7959], ["Ti", 0.8974, 0.0738, 0.6903], ["O", 0.1735, 0.6971, 0.8275], ["O", 0.5488, 0.7898, 0.7596], ["O", 0.3503, 0.4225, 0.8583], ["O", 0.7602, 0.4595, 0.7398], ["Ti", 0.3448, 0.1136, 0.8815], ["O", 0.6333, 0.1632, 0.8223], ["Ti", 0.7673, 0.2237, 0.9351], ["O", 0.8708, 0.6555, 0.8184], ["O", 0.9914, 0.2479, 0.7071], ["Ti", 0.1965, 0.6978, 0.9378], ["O", 0.4037, 0.7021, 0.8645], ["O", 0.9837, 0.4127, 0.8112], ["O", 0.6609, 0.0722, 0.908], ["Ti", 0.3134, 0.8878, 0.6856], ["O", 0.687, 0.9567, 0.8554], ["O", 0.2305, 0.2681, 0.8049], ["O", 0.8294, 0.1237, 0.6605], ["Ti", 0.521, 0.2236, 0.6843], ["O", 0.3529, 0.221, 0.6632], ["O", 0.8666, 0.1593, 0.9596], ["Ti", 0.3572, 0.7302, 0.828], ["O", 0.492, 0.4867, 0.9603], ["O", 0.0459, 0.0178, 0.9619], ["O", 0.5224, 0.3864, 0.7039], ["Ti", 0.5585, 0.8905, 0.9301], ["O", 0.7803, 0.6396, 0.9602], ["Ta", 0.8489, 0.9591, 0.8384], ["O", 0.9438, 0.2635, 0.912], ["O", 0.1782, 0.306, 0.9574], ["Ti", 0.9767, 0.8149, 0.6811], ["O", 0.9167, 0.5363, 0.86], ["Ti", 0.9512, 0.6346, 0.7357], ["O", 0.8494, 0.0948, 0.8079], ["Ti", 0.1374, 0.965, 0.7355], ["O", 0.0257, 0.4767, 0.6618], ["O", 0.8175, 0.394, 0.9118], ["O", 0.7503, 0.9876, 0.7165], ["O", 0.306, 0.0222, 0.804], ["Ti", 0.1852, 0.087, 0.8074], ["O", 0.4316, 0.2671, 0.905], ["Ti", 0.6493, 0.5621, 0.7256], ["O", 0.8664, 0.6789, 0.6576], ["O", 0.4582, 0.8995, 0.8135], ["O", 0.8654, 0.8218, 0.863], ["O", 0.6546, 0.3195, 0.6596], ["Ti", 0.6632, 0.2696, 0.7496], ["O", 0.9634, 0.9976, 0.9135], ["Ti", 0.1781, 0.272, 0.8636], ["O", 0.6102, 0.7663, 0.9058], ["O", 0.6119, 0.8088, 0.6606], ["O", 0.5686, 0.6528, 0.712], ["O", 0.3056, 0.0076, 0.7124], ["O", 0.5684, 0.0445, 0.7616], ["O", 0.4465, 0.4791, 0.7638], ["O", 0.4458, 0.5161, 0.9115], ["Ti", 0.8619, 0.7683, 0.7902], ["O", 0.0185, 0.9772, 0.7122], ["Ta", 0.3341, 0.3654, 0.6867], ["O", 0.17, 0.8391, 0.9587], ["Ti", 0.8595, 0.5636, 0.9343], ["O", 0.9923, 0.9488, 0.8095], ["O", 0.0201, 0.4988, 0.7254], ["Ti", 0.9978, 0.5848, 0.8195], ["O", 0.997, 0.113, 0.8553], ["Ti", 0.4751, 0.589, 0.8727], ["O", 0.9882, 0.5563, 0.9601], ["O", 0.0002, 0.809, 0.7603], ["Ti", 0.0655, 0.9114, 0.9301], ["Ti", 0.466, 0.6956, 0.6822], ["O", 0.3563, 0.2038, 0.9607], ["O", 0.453, 0.0279, 0.6627], ["Ti", 0.0151, 0.1571, 0.9325], ["Ti", 0.6462, 0.0905, 0.865], ["O", 0.4596, 0.5275, 0.6606], ["O", 0.724, 0.8003, 0.8073], ["O", 0.6199, 0.787, 0.9592], ["O", 0.1877, 0.1024, 0.764], ["O", 0.4111, 0.6223, 0.8083], ["O", 0.7105, 0.3107, 0.9613], ["O", 0.0906, 0.7693, 0.7117], ["O", 0.7117, 0.6491, 0.7652], ["O", 0.8215, 0.2771, 0.77], ["O", 0.3792, 0.8173, 0.9227], ["Ti", 0.6205, 0.6466, 0.932], ["Ti", 0.2702, 0.3276, 0.7643], ["O", 0.1503, 0.397, 0.7641], ["O", 0.1009, 0.3884, 0.862], ["O", 0.8181, 0.2497, 0.8584], ["O", 0.6079, 0.1837, 0.7134], ["Ti", 0.585, 0.9309, 0.7344], ["Ti", 0.8225, 0.2335, 0.8132], ["O", 0.1847, 0.2522, 0.9051], ["O", 0.9549, 0.9607, 0.6613], ["O", 0.728, 0.5913, 0.9059]]}, "structure_after_r2scan": {"lattice_angstrom": [[9.567, 5.524, 0.0], [-9.567, 5.524, 0.0], [0.0, 0.0, 45.184]], "sites_fractional": [["Ga", 0.0002, 0.498, 0.6224], ["Ga", 0.163, 0.8374, 0.6197], ["Ga", 0.9922, 0.9959, 0.6211], ["Ga", 0.1635, 0.3328, 0.6216], ["Ga", 0.3283, 0.6746, 0.6212], ["Ga", 0.332, 0.1724, 0.6221], ["Ga", 0.4964, 0.5064, 0.6204], ["Ga", 0.662, 0.8345, 0.6207], ["Ga", 0.4958, 0.004, 0.6217], ["Ga", 0.6659, 0.3352, 0.6191], ["Ga", 0.834, 0.6676, 0.6186], ["Ga", 0.8312, 0.1632, 0.6213], ["N", 0.1607, 0.6686, 0.6069], ["N", 0.3316, 0.0062, 0.6069], ["N", 0.1627, 0.165, 0.6078], ["N", 0.3272, 0.5046, 0.607], ["N", 0.4968, 0.8389, 0.6065], ["N", 0.4982, 0.3389, 0.6069], ["N", 0.6656, 0.6683, 0.6068], ["N", 0.8286, 0.997, 0.606], ["N", 0.6652, 0.1657, 0.6072], ["N", 0.835, 0.4993, 0.6068], ["N", 0.9988, 0.8363, 0.6051], ["N", 0.9972, 0.3306, 0.6071], ["Ga", 0.1657, 0.6666, 0.5638], ["Ga", 0.3334, 0.0012, 0.5637], ["Ga", 0.1661, 0.1662, 0.5642], ["Ga", 0.3319, 0.5006, 0.5638], ["Ga", 0.4996, 0.8344, 0.5636], ["Ga", 0.4993, 0.334, 0.5636], ["Ga", 0.6664, 0.667, 0.5635], ["Ga", 0.8329, 0.9995, 0.5634], ["Ga", 0.6665, 0.1656, 0.5638], ["Ga", 0.8345, 0.4998, 0.5635], ["Ga", 0.0004, 0.8344, 0.5628], ["Ga", 0.9997, 0.3329, 0.564], ["N", 0.0, 0.5, 0.5493], ["N", 0.1667, 0.8333, 0.5493], ["N", 0.0, 0.0, 0.5493], ["N", 0.1667, 0.3333, 0.5493], ["N", 0.3333, 0.6667, 0.5493], ["N", 0.3333, 0.1667, 0.5493], ["N", 0.5, 0.5, 0.5493], ["N", 0.6667, 0.8333, 0.5493], ["N", 0.5, 0.0, 0.5493], ["N", 0.6667, 0.3333, 0.5493], ["N", 0.8333, 0.6667, 0.5493], ["N", 0.8333, 0.1667, 0.5493], ["Ga", 0.0, 0.5, 0.506], ["Ga", 0.1667, 0.8333, 0.506], ["Ga", 0.0, 0.0, 0.506], ["Ga", 0.1667, 0.3333, 0.506], ["Ga", 0.3333, 0.6667, 0.506], ["Ga", 0.3333, 0.1667, 0.506], ["Ga", 0.5, 0.5, 0.506], ["Ga", 0.6667, 0.8333, 0.506], ["Ga", 0.5, 0.0, 0.506], ["Ga", 0.6667, 0.3333, 0.506], ["Ga", 0.8333, 0.6667, 0.506], ["Ga", 0.8333, 0.1667, 0.506], ["N", 0.1667, 0.6667, 0.4918], ["N", 0.3333, 1.0, 0.4918], ["N", 0.1667, 0.1667, 0.4918], ["N", 0.3333, 0.5, 0.4918], ["N", 0.5, 0.8333, 0.4918], ["N", 0.5, 0.3333, 0.4918], ["N", 0.6667, 0.6667, 0.4918], ["N", 0.8333, 1.0, 0.4918], ["N", 0.6667, 0.1667, 0.4918], ["N", 0.8333, 0.5, 0.4918], ["N", 0.0, 0.8333, 0.4918], ["N", 1.0, 0.3333, 0.4918], ["Ga", 0.1667, 0.6667, 0.4485], ["Ga", 0.3333, 1.0, 0.4485], ["Ga", 0.1667, 0.1667, 0.4485], ["Ga", 0.3333, 0.5, 0.4485], ["Ga", 0.5, 0.8333, 0.4485], ["Ga", 0.5, 0.3333, 0.4485], ["Ga", 0.6667, 0.6667, 0.4485], ["Ga", 0.8333, 1.0, 0.4485], ["Ga", 0.6667, 0.1667, 0.4485], ["Ga", 0.8333, 0.5, 0.4485], ["Ga", 0.0, 0.8333, 0.4485], ["Ga", 1.0, 0.3333, 0.4485], ["N", 0.0, 0.5, 0.4344], ["N", 0.1667, 0.8333, 0.4344], ["N", 0.0, 0.0, 0.4344], ["N", 0.1667, 0.3333, 0.4344], ["N", 0.3333, 0.6667, 0.4344], ["N", 0.3333, 0.1667, 0.4344], ["N", 0.5, 0.5, 0.4344], ["N", 0.6667, 0.8333, 0.4344], ["N", 0.5, 0.0, 0.4344], ["N", 0.6667, 0.3333, 0.4344], ["N", 0.8333, 0.6667, 0.4344], ["N", 0.8333, 0.1667, 0.4344], ["Ga", 0.0, 0.5, 0.391], ["Ga", 0.1667, 0.8333, 0.391], ["Ga", 0.0, 0.0, 0.391], ["Ga", 0.1667, 0.3333, 0.391], ["Ga", 0.3333, 0.6667, 0.391], ["Ga", 0.3333, 0.1667, 0.391], ["Ga", 0.5, 0.5, 0.391], ["Ga", 0.6667, 0.8333, 0.391], ["Ga", 0.5, 0.0, 0.391], ["Ga", 0.6667, 0.3333, 0.391], ["Ga", 0.8333, 0.6667, 0.391], ["Ga", 0.8333, 0.1667, 0.391], ["N", 0.1667, 0.6667, 0.3769], ["N", 0.3333, 1.0, 0.3769], ["N", 0.1667, 0.1667, 0.3769], ["N", 0.3333, 0.5, 0.3769], ["N", 0.5, 0.8333, 0.3769], ["N", 0.5, 0.3333, 0.3769], ["N", 0.6667, 0.6667, 0.3769], ["N", 0.8333, 1.0, 0.3769], ["N", 0.6667, 0.1667, 0.3769], ["N", 0.8333, 0.5, 0.3769], ["N", 0.0, 0.8333, 0.3769], ["N", 1.0, 0.3333, 0.3769], ["H", 0.3333, 1.0, 0.3543], ["H", 0.1667, 0.1667, 0.3543], ["H", 0.3333, 0.5, 0.3543], ["H", 0.5, 0.8333, 0.3543], ["H", 0.6667, 0.6667, 0.3543], ["H", 0.6667, 0.1667, 0.3543], ["H", 0.8333, 0.5, 0.3543], ["H", 0.0, 0.8333, 0.3543], ["H", 1.0, 0.3333, 0.3543], ["Ga", 0.002, 0.5066, 0.9992], ["Ga", 0.1705, 0.8339, 0.9994], ["Ga", 0.007, 0.9999, 0.0011], ["Ga", 0.1718, 0.3314, 0.9988], ["Ga", 0.3305, 0.6622, 0.0017], ["Ga", 0.338, 0.1676, 0.0003], ["Ga", 0.5044, 0.4972, 0.0018], ["Ga", 0.6629, 0.8276, 0.9996], ["Ga", 0.5084, 0.9985, 0.9997], ["Ga", 0.6733, 0.3279, 0.0002], ["Ga", 0.8301, 0.6629, 0.0006], ["Ga", 0.8378, 0.1632, 0.0001], ["N", 0.1669, 0.6681, 0.0153], ["N", 0.3399, 0.0007, 0.013], ["N", 0.1717, 0.1678, 0.0152], ["N", 0.3355, 0.4967, 0.0141], ["N", 0.4985, 0.8283, 0.0146], ["N", 0.5078, 0.3315, 0.0145], ["N", 0.667, 0.6658, 0.0151], ["N", 0.8345, 0.9943, 0.0134], ["N", 0.6728, 0.163, 0.0152], ["N", 0.8336, 0.4988, 0.0146], ["N", 0.0009, 0.8294, 0.0136], ["N", 0.0053, 0.3371, 0.0121], ["Ga", 0.1662, 0.667, 0.0577], ["Ga", 0.3345, 0.0001, 0.0568], ["Ga", 0.1677, 0.1675, 0.0577], ["Ga", 0.3331, 0.4992, 0.0574], ["Ga", 0.4999, 0.8329, 0.0575], ["Ga", 0.5014, 0.3329, 0.0575], ["Ga", 0.6669, 0.667, 0.0578], ["Ga", 0.8331, 0.9989, 0.0571], ["Ga", 0.6673, 0.1662, 0.0577], ["Ga", 0.8333, 0.4998, 0.0574], ["Ga", 0.0002, 0.8324, 0.0572], ["Ga", 0.0012, 0.3346, 0.0565], ["N", 0.0, 0.5, 0.0716], ["N", 0.1667, 0.8333, 0.0716], ["N", 0.0, 0.0, 0.0716], ["N", 0.1667, 0.3333, 0.0716], ["N", 0.3333, 0.6667, 0.0716], ["N", 0.3333, 0.1667, 0.0716], ["N", 0.5, 0.5, 0.0716], ["N", 0.6667, 0.8333, 0.0716], ["N", 0.5, 0.0, 0.0716], ["N", 0.6667, 0.3333, 0.0716], ["N", 0.8333, 0.6667, 0.0716], ["N", 0.8333, 0.1667, 0.0716], ["Ga", 0.0, 0.5, 0.115], ["Ga", 0.1667, 0.8333, 0.115], ["Ga", 0.0, 0.0, 0.115], ["Ga", 0.1667, 0.3333, 0.115], ["Ga", 0.3333, 0.6667, 0.115], ["Ga", 0.3333, 0.1667, 0.115], ["Ga", 0.5, 0.5, 0.115], ["Ga", 0.6667, 0.8333, 0.115], ["Ga", 0.5, 0.0, 0.115], ["Ga", 0.6667, 0.3333, 0.115], ["Ga", 0.8333, 0.6667, 0.115], ["Ga", 0.8333, 0.1667, 0.115], ["N", 0.1667, 0.6667, 0.1291], ["N", 0.3333, 1.0, 0.1291], ["N", 0.1667, 0.1667, 0.1291], ["N", 0.3333, 0.5, 0.1291], ["N", 0.5, 0.8333, 0.1291], ["N", 0.5, 0.3333, 0.1291], ["N", 0.6667, 0.6667, 0.1291], ["N", 0.8333, 1.0, 0.1291], ["N", 0.6667, 0.1667, 0.1291], ["N", 0.8333, 0.5, 0.1291], ["N", 0.0, 0.8333, 0.1291], ["N", 1.0, 0.3333, 0.1291], ["Ga", 0.1667, 0.6667, 0.1724], ["Ga", 0.3333, 1.0, 0.1724], ["Ga", 0.1667, 0.1667, 0.1724], ["Ga", 0.3333, 0.5, 0.1724], ["Ga", 0.5, 0.8333, 0.1724], ["Ga", 0.5, 0.3333, 0.1724], ["Ga", 0.6667, 0.6667, 0.1724], ["Ga", 0.8333, 1.0, 0.1724], ["Ga", 0.6667, 0.1667, 0.1724], ["Ga", 0.8333, 0.5, 0.1724], ["Ga", 0.0, 0.8333, 0.1724], ["Ga", 1.0, 0.3333, 0.1724], ["N", 0.0, 0.5, 0.1866], ["N", 0.1667, 0.8333, 0.1866], ["N", 0.0, 0.0, 0.1866], ["N", 0.1667, 0.3333, 0.1866], ["N", 0.3333, 0.6667, 0.1866], ["N", 0.3333, 0.1667, 0.1866], ["N", 0.5, 0.5, 0.1866], ["N", 0.6667, 0.8333, 0.1866], ["N", 0.5, 0.0, 0.1866], ["N", 0.6667, 0.3333, 0.1866], ["N", 0.8333, 0.6667, 0.1866], ["N", 0.8333, 0.1667, 0.1866], ["Ga", 0.0, 0.5, 0.2299], ["Ga", 0.1667, 0.8333, 0.2299], ["Ga", 0.0, 0.0, 0.2299], ["Ga", 0.1667, 0.3333, 0.2299], ["Ga", 0.3333, 0.6667, 0.2299], ["Ga", 0.3333, 0.1667, 0.2299], ["Ga", 0.5, 0.5, 0.2299], ["Ga", 0.6667, 0.8333, 0.2299], ["Ga", 0.5, 0.0, 0.2299], ["Ga", 0.6667, 0.3333, 0.2299], ["Ga", 0.8333, 0.6667, 0.2299], ["Ga", 0.8333, 0.1667, 0.2299], ["N", 0.1667, 0.6667, 0.2441], ["N", 0.3333, 1.0, 0.2441], ["N", 0.1667, 0.1667, 0.2441], ["N", 0.3333, 0.5, 0.2441], ["N", 0.5, 0.8333, 0.2441], ["N", 0.5, 0.3333, 0.2441], ["N", 0.6667, 0.6667, 0.2441], ["N", 0.8333, 1.0, 0.2441], ["N", 0.6667, 0.1667, 0.2441], ["N", 0.8333, 0.5, 0.2441], ["N", 0.0, 0.8333, 0.2441], ["N", 1.0, 0.3333, 0.2441], ["H", 0.3333, 1.0, 0.2667], ["H", 0.1667, 0.1667, 0.2667], ["H", 0.3333, 0.5, 0.2667], ["H", 0.5, 0.8333, 0.2667], ["H", 0.6667, 0.6667, 0.2667], ["H", 0.6667, 0.1667, 0.2667], ["H", 0.8333, 0.5, 0.2667], ["H", 0.0, 0.8333, 0.2667], ["H", 1.0, 0.3333, 0.2667], ["O", 0.2754, 0.2848, 0.7234], ["O", 0.2929, 0.5147, 0.6993], ["O", 0.1232, 0.5764, 0.9066], ["O", 0.6448, 0.5942, 0.852], ["O", 0.4514, 0.8369, 0.7083], ["O", 0.4864, 0.0718, 0.8691], ["O", 0.0212, 0.5933, 0.7749], ["O", 0.57, 0.9973, 0.9617], ["O", 0.0005, 0.7353, 0.9162], ["Ti", 0.5751, 0.6663, 0.7834], ["Ti", 0.8128, 0.6433, 0.8654], ["O", 0.1747, 0.3163, 0.6626], ["O", 0.2647, 0.146, 0.8518], ["O", 0.2799, 0.6372, 0.9624], ["O", 0.2293, 0.9944, 0.9067], ["Ta", 0.3628, 0.3351, 0.9351], ["O", 0.846, 0.6812, 0.713], ["Ti", 0.0241, 0.429, 0.7639], ["Ti", 0.0981, 0.4267, 0.6924], ["O", 0.3361, 0.7241, 0.661], ["O", 0.1642, 0.8598, 0.6608], ["O", 0.5512, 0.2424, 0.7757], ["Ta", 0.9922, 0.426, 0.8841], ["Ti", 0.5029, 0.0648, 0.7957], ["Ti", 0.91, 0.0769, 0.69], ["O", 0.1925, 0.698, 0.827], ["O", 0.5648, 0.7875, 0.76], ["O", 0.3693, 0.4292, 0.8588], ["O", 0.772, 0.4603, 0.7401], ["Ti", 0.3624, 0.1207, 0.8817], ["O", 0.6517, 0.1593, 0.8219], ["Ti", 0.7824, 0.2323, 0.9344], ["O", 0.8908, 0.6616, 0.8181], ["O", 0.0032, 0.2496, 0.7077], ["Ti", 0.2142, 0.709, 0.9369], ["O", 0.4282, 0.71, 0.8638], ["O", 0.0004, 0.4157, 0.8109], ["O", 0.6755, 0.0769, 0.9085], ["Ti", 0.322, 0.886, 0.6857], ["O", 0.7084, 0.9639, 0.8554], ["O", 0.2609, 0.2774, 0.804], ["O", 0.8397, 0.127, 0.6606], ["Ti", 0.5283, 0.2218, 0.6844], ["O", 0.3593, 0.2203, 0.6632], ["O", 0.8729, 0.1587, 0.9593], ["Ti", 0.3749, 0.7279, 0.8272], ["O", 0.5033, 0.4875, 0.9608], ["O", 0.0517, 0.021, 0.9616], ["O", 0.532, 0.3881, 0.7035], ["Ti", 0.5684, 0.8943, 0.9303], ["O", 0.7903, 0.6439, 0.9598], ["Ta", 0.8699, 0.9658, 0.8384], ["O", 0.9598, 0.2731, 0.9127], ["O", 0.1886, 0.3111, 0.9575], ["Ti", 0.9856, 0.8152, 0.6819], ["O", 0.9336, 0.541, 0.8595], ["Ti", 0.9641, 0.6365, 0.7358], ["O", 0.8704, 0.0982, 0.8071], ["Ti", 0.1545, 0.9688, 0.7355], ["O", 0.0335, 0.4772, 0.6617], ["O", 0.8299, 0.4007, 0.9115], ["O", 0.764, 0.9857, 0.7162], ["O", 0.3259, 0.0253, 0.8048], ["Ti", 0.2081, 0.0936, 0.8074], ["O", 0.4461, 0.2743, 0.9051], ["Ti", 0.6548, 0.5588, 0.7268], ["O", 0.8757, 0.6819, 0.6578], ["O", 0.4749, 0.8953, 0.8117], ["O", 0.8849, 0.8276, 0.8628], ["O", 0.6598, 0.3166, 0.6593], ["Ti", 0.6807, 0.2711, 0.7494], ["O", 0.9798, 0.0059, 0.9125], ["Ti", 0.1967, 0.2802, 0.8646], ["O", 0.6252, 0.7704, 0.9059], ["O", 0.619, 0.8097, 0.6603], ["O", 0.5811, 0.6534, 0.7113], ["O", 0.3215, 0.0104, 0.7123], ["O", 0.5869, 0.0451, 0.7608], ["O", 0.4758, 0.4846, 0.7618], ["O", 0.4582, 0.5215, 0.912], ["Ti", 0.8836, 0.7759, 0.7903], ["O", 0.0364, 0.9819, 0.7121], ["Ta", 0.3436, 0.3663, 0.6867], ["O", 0.1807, 0.8433, 0.9583], ["Ti", 0.8727, 0.571, 0.9337], ["O", 0.0138, 0.9553, 0.8098], ["O", 0.0325, 0.5008, 0.7254], ["Ti", 0.0161, 0.5888, 0.8189], ["O", 0.018, 0.1225, 0.8546], ["Ti", 0.4969, 0.5959, 0.8729], ["O", 0.9949, 0.5593, 0.96], ["O", 0.0188, 0.8141, 0.7601], ["Ti", 0.0786, 0.9182, 0.9294], ["Ti", 0.4756, 0.6966, 0.6825], ["O", 0.36, 0.2012, 0.9604], ["O", 0.4604, 0.0264, 0.6626], ["Ti", 0.0259, 0.1607, 0.9332], ["Ti", 0.6641, 0.096, 0.8651], ["O", 0.4671, 0.5275, 0.6605], ["O", 0.7444, 0.8075, 0.8075], ["O", 0.6288, 0.7894, 0.9592], ["O", 0.2081, 0.106, 0.7642], ["O", 0.4267, 0.6171, 0.8079], ["O", 0.7183, 0.3083, 0.9614], ["O", 0.104, 0.7716, 0.7116], ["O", 0.7334, 0.6568, 0.7654], ["O", 0.8404, 0.2791, 0.7695], ["O", 0.391, 0.8231, 0.92], ["Ti", 0.6322, 0.6502, 0.9324], ["Ti", 0.2937, 0.3349, 0.7642], ["O", 0.172, 0.4037, 0.7641], ["O", 0.119, 0.3971, 0.8626], ["O", 0.8341, 0.2567, 0.8586], ["O", 0.6212, 0.1891, 0.7131], ["Ti", 0.5994, 0.9269, 0.7345], ["Ti", 0.8416, 0.2355, 0.813], ["O", 0.1978, 0.2568, 0.9057], ["O", 0.9622, 0.9619, 0.6617], ["O", 0.7391, 0.5947, 0.9054]]}, "definitions": "The barrier for holes is the channel's valence edge less the insulator's, and that for electrons is the insulator's conduction edge less the channel's. By our own rule, the glass's valence edge passes over one filled level for every 20 anions, which in oxides usually puts it 0.2 to 0.7 eV under the highest, and with nitrogen can put it further. Its conduction edge passes over up to as many empty levels that are spread over fewer than ten atoms.", "run_times": ["r²SCAN and HSE06 on the channel's crystal (4 atoms): 11 s on 16 vCPUs (Intel Xeon).", "melt, quench and vibrations of the glass with PET-MAD, 6 runs (107 atoms): 2,342 to 2,543 s each on 4 vCPUs (AMD EPYC).", "r²SCAN relaxation of the glass in the DFT code, 6 runs (107 atoms): 296 to 766 s each on 16 vCPUs (AMD EPYC).", "levels of the glass in the DFT code, once with HSE06 and twice with dielectric-dependent PBE0, 6 runs (107 atoms): 340 to 568 s each on 16 vCPUs (AMD EPYC, Intel Xeon).", "melt and quench of the insulator on the channel with PET-MAD, 10 runs (287 atoms): 1,378 to 2,282 s each on 16 vCPUs (AMD EPYC).", "r²SCAN relaxation of the stack in the DFT code, 10 runs (377 atoms): 368 to 902 s each on 16 vCPUs (AMD EPYC, Intel Xeon)."]}